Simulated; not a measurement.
{"material": "amorphous SiO₂/largely crystalline HfO₂ with an oxide layer of V, at 10.9×10¹⁴ cations/cm²", "family": "thinner and thicker dipole layers between amorphous silica and largely crystalline hafnia", "design": {"dopant": "V", "codopant": null, "share": 50, "cations": 12}, "added_cations_1e14_per_cm2": {"V": 10.88}, "method": "Learned potentials made this structure. NEP89 quenched the two films, and PET-MAD relaxed them, and then, with every mass set to 25 u, melted the middle of the stack at 5000 K, held it at 3200 K for 4.5 ps, cooled it to 1400 K in 9 ps and then to 100 K, and relaxed it. r²SCAN at 500 eV (PAW, Γ point, dipole correction) then relaxed it for up to 12 steps, towards 0.12 eV/Å. Atoms tagged 0 stayed where the potentials put them, and those tagged 2 moved as one body. The undoped stacks' and crystalline oxides' values were calculated beforehand in the DFT code, with the same PAW files. A threshold shift is the vacuum step of a blank, which is the same stack with a layer of HfO₂, less this stack's. Each film's order is measured by the strongest Bragg peak of its outermost 12 cations, which is 1 in a perfect crystal. With only that many atoms, even a glass has a sizeable peak by chance. They are mostly atoms that are held during the melt, so either film can be less ordered nearer the layer. A cell counts only if a chain of bonds to oxygen joins the silica to the hafnia. By our own rule, a bond is within 1.25 times the sum of two covalent radii, or 3.1 Å for Ag, Cd, Hg, Tl, Pb, Bi and Po. This test wasn't applied to the blank's cells, or to those of the check against measurements. The blank's layer has as many cations as this one. What HSE06 adds to the blank is taken from a blank with eight.", "check_against_measurements": "At this dose the method failed its check. With La, Al and Y, mean shifts from the blank were 0.37 V off, where predicting no shift gives 0.29, though the three came out in the measured order. From the stack with no layer, which wasn't the check's zero, they were 0.20 V off. The measured values were interpolated or scaled from other doses, and the other elements and quantities are unchecked at this one. No measured shift was compared for V.", "limits": "There is no silicon channel, gate metal or fixed charge, and the layer was put at the interface by hand. The potentials have no explicit long-range electrostatics. PET-MAD's energies favour large dipoles more than r²SCAN's do, so it probably exaggerates differences between layers. The slab's free faces can set its gap. The melt's height is fixed by an assumed volume for each oxide, which the added thickness mostly repeats.", "zero_of_the_shifts": "The blank only adds HfO₂ to HfO₂, which should shift nothing, yet its vacuum step lies 0.41 ± 0.05 V from that of the stack with no layer, for an unknown cause. So the zero of these shifts is unsure by about that much, and those from the blank were mostly more negative than the measured ones.", "threshold_shift_of_all_cells_V": {"mean": -0.652, "standard_error": 0.079, "cells": 111, "mean_from_the_stack_with_no_layer": -0.259}, "r2SCAN": {"vacuum_step_hafnia_less_silica_eV": 0.469, "slab_gap_eV": 1.266, "highest_filled_state_shares": {"Si": 0.0, "O": 0.96, "Hf": 0.04, "V": 0.0}, "lowest_empty_state_shares": {"Si": 0.02, "O": 0.26, "Hf": 0.0, "V": 0.73}, "threshold_shift_V": -1.208, "largest_force_left_eV_per_angstrom": 0.058, "dopants": {"V": {"effective_coordination_number": 3.84, "oxygen_bond_angstrom": 1.716, "share_of_its_oxygens_on_Si": 0.3, "share_of_its_oxygens_on_Hf": 0.42}}, "strongest_Bragg_peak_of_the_outermost": {"Hf": 0.87, "Si": 0.69}, "fewest_bonds_to_cut_to_part_the_films": 6, "Si_O_Si_bridges": 40, "oxygens_on_one_Si": 16, "O_O_bonds": 0}, "structure_from_the_learned_potentials": {"cell_angstrom": [10.5, 10.5, 33.0], "elements": "Si O O Si Si Si Si O O Si Si O Si O O O O O O Si O O Si O O O O Si O Si O Si O O O O O O Si O O O Si O Si O Si Si O Si O Si Si O O Si O O O O O O O Si O Si O O O O O O O O O O Hf O O O O O O Hf Hf O Hf Hf Hf Hf O Hf O O Hf Hf Hf O O O O O O Hf Hf O O O O O O O Hf O O Hf O O O O O Hf O Hf O O O O O O O Hf O Hf O Hf Hf O O O Hf O Hf Hf O O V O V O V V V O O O O O O O O V O O V V O O O O O O O O V O O O O V O O V O V O", "tags": "111001111100101010001101100110101000101010111000011100101001101101110101111211211211111112111211211121221121112122111221211122121221121121112211111111111111111111111111111111111111111111", "positions_angstrom": [[1.644, 3.038, 14.56], [3.536, 4.215, 10.931], [6.64, 4.706, 15.523], [3.596, 3.694, 6.762], [5.059, 10.08, 8.582], [5.98, 7.935, 13.615], [1.27, 6.602, 12.578], [1.793, 9.42, 13.926], [1.405, 4.283, 15.591], [1.376, 9.535, 12.373], [6.963, 6.134, 8.35], [6.933, 4.547, 8.64], [9.181, 10.056, 11.157], [4.485, 0.013, 5.372], [6.575, 2.983, 10.713], [4.47, 0.942, 7.886], [8.218, 2.47, 15.469], [0.477, 1.61, 8.029], [4.698, 9.013, 7.434], [1.615, 8.083, 7.221], [2.733, 5.942, 12.687], [10.228, 6.07, 9.468], [4.222, 6.594, 6.715], [0.36, 5.439, 11.875], [9.062, 3.915, 10.265], [10.227, 4.294, 7.371], [6.672, 10.283, 8.749], [5.694, 0.287, 14.446], [0.242, 2.486, 13.961], [5.058, 1.201, 6.369], [8.144, 2.777, 12.64], [3.952, 9.093, 5.971], [9.922, 0.026, 9.824], [4.401, 7.62, 5.434], [2.312, 8.982, 6.012], [0.42, 6.954, 7.149], [1.358, 8.015, 11.742], [8.428, 6.353, 7.647], [3.034, 3.433, 9.611], [5.656, 6.439, 7.458], [10.337, 10.112, 12.287], [4.059, 3.789, 8.31], [3.696, 0.623, 10.85], [2.628, 3.347, 13.326], [7.661, 3.438, 9.575], [4.502, 2.638, 5.918], [7.608, 0.792, 7.85], [0.862, 3.185, 7.846], [8.03, 2.126, 8.721], [7.508, 7.353, 11.062], [2.467, 0.017, 11.698], [9.666, 5.339, 10.792], [9.959, 5.845, 7.888], [2.048, 3.235, 6.746], [8.52, 8.606, 11.029], [10.395, 0.1, 8.283], [6.838, 7.117, 9.618], [1.39, 3.783, 9.273], [3.802, 5.15, 6.114], [4.242, 9.875, 9.94], [5.066, 1.126, 11.587], [8.996, 0.065, 7.421], [7.267, 7.652, 14.555], [3.452, 4.512, 12.521], [0.916, 9.347, 8.022], [1.547, 3.89, 17.165], [3.085, 1.854, 9.993], [6.3, 7.515, 12.098], [6.688, 1.162, 6.534], [8.386, 6.069, 11.456], [2.917, 7.122, 7.63], [0.739, 7.002, 14.06], [0.12, 5.819, 22.651], [1.295, 3.522, 22.97], [6.455, 8.366, 23.572], [6.63, 0.346, 27.628], [3.932, 1.513, 16.854], [5.354, 3.638, 20.263], [8.56, 6.123, 25.988], [3.452, 5.258, 22.705], [2.938, 2.399, 20.687], [9.824, 4.082, 25.247], [1.479, 5.288, 17.966], [0.613, 9.25, 19.57], [9.179, 2.106, 18.822], [8.78, 7.196, 20.669], [9.922, 0.883, 21.632], [5.14, 6.282, 23.149], [0.07, 2.465, 24.38], [5.158, 5.923, 26.498], [8.964, 7.631, 23.77], [5.479, 2.476, 24.556], [8.588, 6.231, 16.58], [3.47, 9.514, 26.456], [5.567, 10.116, 22.928], [10.211, 6.071, 24.668], [7.496, 7.701, 25.282], [3.634, 10.317, 23.61], [1.255, 0.119, 20.924], [8.253, 4.465, 21.273], [6.542, 4.924, 27.472], [5.361, 8.259, 19.167], [0.262, 7.624, 25.752], [5.39, 9.965, 26.438], [1.96, 6.832, 22.382], [1.101, 7.478, 20.623], [7.304, 2.789, 25.538], [6.234, 6.088, 24.79], [3.861, 7.664, 21.537], [3.754, 7.325, 24.259], [1.882, 2.586, 25.373], [5.687, 2.595, 16.854], [2.634, 0.658, 25.2], [5.956, 7.993, 26.608], [9.18, 4.708, 14.153], [3.437, 4.013, 19.792], [3.654, 2.359, 23.519], [6.275, 0.378, 24.821], [4.516, 4.21, 25.475], [6.486, 6.502, 21.544], [3.404, 6.654, 27.0], [2.791, 4.11, 24.325], [0.358, 2.751, 17.448], [8.166, 8.619, 21.992], [8.439, 9.38, 25.899], [9.783, 0.914, 25.343], [9.02, 10.157, 23.008], [8.795, 2.51, 27.577], [0.428, 10.46, 15.791], [1.731, 5.749, 24.965], [4.35, 1.4, 26.024], [6.704, 3.041, 21.52], [2.412, 0.339, 17.617], [8.072, 1.039, 26.458], [6.588, 9.503, 21.317], [10.144, 9.362, 24.621], [8.196, 4.166, 26.673], [9.434, 2.615, 22.687], [1.032, 0.863, 23.308], [6.085, 1.54, 22.675], [2.354, 7.782, 25.756], [1.349, 9.713, 25.504], [2.723, 1.066, 22.074], [0.001, 4.117, 21.517], [4.187, 10.371, 21.149], [8.141, 1.739, 20.51], [0.893, 8.436, 15.121], [7.847, 0.501, 11.473], [8.198, 7.667, 16.077], [0.12, 7.578, 18.413], [0.677, 6.204, 19.255], [6.764, 10.202, 17.308], [6.745, 1.739, 11.962], [9.419, 9.63, 20.569], [2.95, 3.24, 17.857], [3.916, 4.821, 15.679], [4.918, 4.609, 13.24], [1.875, 8.073, 16.291], [0.052, 2.487, 20.277], [8.043, 3.569, 17.926], [9.642, 8.456, 15.659], [0.966, 0.918, 16.967], [5.965, 4.089, 23.086], [5.163, 0.085, 17.759], [5.11, 5.412, 14.842], [7.142, 3.369, 16.492], [4.201, 5.788, 18.893], [4.776, 7.061, 14.249], [1.789, 5.048, 20.58], [1.152, 8.23, 23.418], [5.55, 9.488, 13.522], [5.512, 6.724, 16.733], [6.811, 10.404, 15.591], [4.329, 0.707, 15.131], [4.136, 8.836, 20.295], [6.995, 5.888, 18.918], [10.392, 0.4, 18.357], [6.312, 1.562, 13.674], [7.437, 8.603, 17.483], [9.091, 3.147, 14.025], [2.176, 1.95, 15.681], [7.814, 0.822, 17.923], [7.701, 5.946, 20.505], [9.9, 5.209, 19.623], [5.494, 6.688, 18.357], [2.772, 8.932, 19.395]]}, "structure_after_r2SCAN": {"cell_angstrom": [10.5, 10.5, 33.0], "elements": "Si O O Si Si Si Si O O Si Si O Si O O O O O O Si O O Si O O O O Si O Si O Si O O O O O O Si O O O Si O Si O Si Si O Si O Si Si O O Si O O O O O O O Si O Si O O O O O O O O O O Hf O O O O O O Hf Hf O Hf Hf Hf Hf O Hf O O Hf Hf Hf O O O O O O Hf Hf O O O O O O O Hf O O Hf O O O O O Hf O Hf O O O O O O O Hf O Hf O Hf Hf O O O Hf O Hf Hf O O V O V O V V V O O O O O O O O V O O V V O O O O O O O O V O O O O V O O V O V O", "tags": "111001111100101010001101100110101000101010111000011100101001101101110101111211211211111112111211211121221121112122111221211122121221121121112211111111111111111111111111111111111111111111", "positions_angstrom": [[1.507, 3.045, 14.68], [3.466, 4.178, 11.007], [6.444, 4.8, 15.682], [3.596, 3.694, 6.762], [5.059, 10.08, 8.582], [5.918, 7.956, 13.656], [1.198, 6.62, 12.624], [1.69, 9.441, 13.992], [1.232, 4.271, 15.729], [1.354, 9.544, 12.418], [6.963, 6.134, 8.35], [6.933, 4.547, 8.64], [9.171, 10.066, 11.162], [4.485, 0.013, 5.372], [6.552, 2.964, 10.702], [4.47, 0.942, 7.886], [8.036, 2.572, 15.548], [0.477, 1.61, 8.029], [4.698, 9.013, 7.434], [1.615, 8.083, 7.221], [2.647, 5.935, 12.742], [10.211, 6.06, 9.473], [4.222, 6.594, 6.715], [0.297, 5.46, 11.904], [9.04, 3.911, 10.283], [10.227, 4.294, 7.371], [6.672, 10.283, 8.749], [5.631, 0.327, 14.495], [0.089, 2.521, 14.078], [5.058, 1.201, 6.369], [8.071, 2.823, 12.676], [3.952, 9.093, 5.971], [9.911, 0.02, 9.821], [4.401, 7.62, 5.434], [2.312, 8.982, 6.012], [0.42, 6.954, 7.149], [1.333, 8.027, 11.787], [8.428, 6.353, 7.647], [3.028, 3.428, 9.635], [5.656, 6.439, 7.458], [10.324, 10.136, 12.289], [4.059, 3.789, 8.31], [3.692, 0.61, 10.869], [2.484, 3.377, 13.435], [7.646, 3.431, 9.581], [4.502, 2.638, 5.918], [7.608, 0.792, 7.85], [0.862, 3.185, 7.846], [8.03, 2.126, 8.721], [7.482, 7.371, 11.075], [2.475, -0.004, 11.74], [9.629, 5.344, 10.8], [9.959, 5.845, 7.888], [2.048, 3.235, 6.746], [8.509, 8.614, 11.042], [10.395, 0.1, 8.283], [6.827, 7.122, 9.621], [1.39, 3.783, 9.273], [3.802, 5.15, 6.114], [4.23, 9.875, 9.935], [5.055, 1.104, 11.61], [8.996, 0.065, 7.421], [7.135, 7.616, 14.667], [3.353, 4.496, 12.604], [0.916, 9.347, 8.022], [1.357, 3.87, 17.303], [3.084, 1.844, 10.006], [6.304, 7.555, 12.144], [6.688, 1.162, 6.534], [8.343, 6.071, 11.45], [2.917, 7.122, 7.63], [0.622, 7.038, 14.079], [-0.292, 5.896, 22.849], [0.858, 3.599, 23.154], [5.978, 8.481, 23.759], [6.154, 0.454, 27.813], [3.788, 1.542, 16.904], [4.992, 3.756, 20.457], [8.084, 6.231, 26.173], [3.037, 5.329, 22.933], [2.575, 2.475, 20.819], [9.348, 4.19, 25.432], [1.206, 5.194, 18.199], [0.215, 9.247, 19.857], [8.95, 2.145, 18.981], [8.381, 7.319, 20.779], [9.493, 0.956, 21.838], [4.712, 6.37, 23.299], [-0.409, 2.574, 24.572], [4.682, 6.031, 26.682], [8.484, 7.715, 23.946], [5.015, 2.582, 24.74], [8.428, 6.23, 16.726], [2.994, 9.622, 26.641], [5.119, 10.229, 23.101], [9.727, 6.178, 24.858], [7.021, 7.809, 25.467], [3.181, 10.438, 23.785], [0.836, 0.177, 21.146], [7.874, 4.588, 21.42], [6.066, 5.032, 27.657], [4.965, 8.335, 19.284], [-0.214, 7.732, 25.937], [4.914, 10.073, 26.622], [1.57, 6.943, 22.674], [0.716, 7.52, 20.869], [6.828, 2.897, 25.723], [5.732, 6.219, 24.97], [3.488, 7.723, 21.707], [3.214, 7.437, 24.363], [1.406, 2.694, 25.558], [5.531, 2.657, 16.967], [2.158, 0.766, 25.385], [5.48, 8.101, 26.793], [9.033, 4.761, 14.232], [3.086, 4.084, 19.924], [3.204, 2.466, 23.711], [5.8, 0.486, 25.006], [4.04, 4.318, 25.66], [6.144, 6.641, 21.749], [2.928, 6.762, 27.185], [2.321, 4.212, 24.534], [0.188, 2.709, 17.565], [7.704, 8.688, 22.16], [7.963, 9.488, 26.084], [9.307, 1.022, 25.528], [8.538, 10.245, 23.186], [8.319, 2.618, 27.762], [0.338, 10.412, 15.971], [1.255, 5.857, 25.15], [3.874, 1.508, 26.209], [6.341, 3.138, 21.715], [2.314, 0.399, 17.761], [7.596, 1.146, 26.643], [6.136, 9.586, 21.482], [9.665, 9.469, 24.822], [7.72, 4.273, 26.858], [8.97, 2.723, 22.849], [0.577, 0.988, 23.492], [5.669, 1.647, 22.847], [1.878, 7.889, 25.94], [0.873, 9.821, 25.689], [2.288, 1.176, 22.242], [-0.393, 4.215, 21.705], [3.752, 10.447, 21.34], [7.804, 1.841, 20.611], [0.782, 8.448, 15.187], [7.859, 0.531, 11.494], [8.071, 7.666, 16.194], [-0.042, 7.617, 18.567], [0.425, 6.229, 19.456], [6.644, 10.221, 17.363], [6.732, 1.75, 11.988], [8.994, 9.723, 20.755], [2.783, 3.249, 17.948], [3.692, 4.949, 15.712], [4.806, 4.611, 13.35], [1.783, 8.031, 16.318], [-0.273, 2.565, 20.478], [7.885, 3.632, 18.044], [9.53, 8.415, 15.744], [0.813, 0.888, 17.172], [5.577, 4.21, 23.246], [5.047, 0.109, 17.772], [4.941, 5.496, 14.935], [6.976, 3.451, 16.615], [3.846, 5.85, 18.97], [4.661, 7.114, 14.23], [1.464, 5.135, 20.776], [0.652, 8.342, 23.605], [5.514, 9.516, 13.579], [5.212, 6.811, 16.824], [6.741, 10.446, 15.65], [4.271, 0.78, 15.172], [3.77, 8.907, 20.474], [6.605, 5.963, 19.07], [10.236, 0.409, 18.536], [6.271, 1.577, 13.696], [7.266, 8.599, 17.566], [8.95, 3.196, 14.115], [2.048, 1.934, 15.758], [7.686, 0.839, 18.004], [7.31, 6.058, 20.657], [9.579, 5.338, 19.805], [5.129, 6.777, 18.455], [2.387, 8.995, 19.606]]}, "notes_on_the_results": {"note": "This is one small cell. Its step scatters from cell to cell by 0.6 to 1.2 V, depending on the layer, so only the mean of many is a prediction. A state's shares are as the DFT code divides it among the atoms, and another division would give other shares. In 27 of the 111 cells in the mean, cutting 3 bonds or fewer would part the two films. The other 84 have a mean shift of −0.61 ± 0.08 V."}, "run_times": ["melt and quench of 2 cells with the learned potential PET-MAD, 64 runs (186 atoms): 2,496 to 8,073 s each on 4 vCPUs (AMD EPYC, Intel Xeon).", "r²SCAN relaxation, 127 runs (186 atoms): 136 to 1,476 s each on 16 vCPUs (AMD EPYC, Intel Xeon).", "HSE06 single point, 4 runs (186 atoms): 783 to 1,793 s each on 16 vCPUs (AMD EPYC, Intel Xeon)."]}